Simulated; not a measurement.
{"property": "charge levels of a point defect", "host": "α-quartz SiO₂", "formula": "SiO2", "space_group": "P3_221", "defect": "C on a site of O", "symbol": "C_O", "method": "The defects' values and the gaps are calculated by DFT, and not measured. The main ones are the hybrid HSE06's, with PBE0's and r²SCAN's beside them where those were obtained. The program is the DFT code, a plane-wave PAW code, at 420 eV, with one mean-value k-point in each supercell. In every functional the cell is held at r²SCAN's lattice, and the host's sites and the distances between them are r²SCAN's. At each charge r²SCAN relaxed many starts in the small cell (sites, bonds made or broken, spins and random moves), and the best of those in the main cell. HSE06 then relaxed the best few at the charges that might be stable, with further starts where a carrier might settle on one atom. PBE0, whose gap is wider, relaxed HSE06's lowest states again. Charged cells have Kumagai and Oba's correction (Phys. Rev. B 89, 195205), by our own code, with the static permittivity. Band edges are the perfect crystal's in the same functional, a hybrid's from a coarse mesh plus r²SCAN's change to a fine one, and they aren't shifted to the measured gap. As a check of the size, r²SCAN's lowest structures were relaxed again in the large cell. There is no spin–orbit coupling, dispersion term or vibrational energy. Each run's spin is collinear and fixed. Open shells with no net spin were tried only on dangling bonds in a covalent crystal, or where some moments had turned over by themselves. Holes on separate anions were mostly tried only with parallel spins, so their net spin is undecided.", "known_error": "Against 60 measured levels of pairs, most of them in Si and none a deep one in an oxide, this method's HSE06 missed by 0.09 eV on average and by at most 0.42, so close levels or spins may be in the wrong order, and 14 of the 60 came out metastable or at or beyond a band's edge. Against 18 measured binding energies HSE06 missed by 0.21 eV on average and by at most 0.74, nearly always binding too strongly. Other functionals' values weren't checked against measurements. Levels in wide-gap oxides and nitrides are probably less sure, since they move with the share of exact exchange. The large cell moved about 95% of r²SCAN's levels and bindings by 0.09 eV or less, though it tends to move a layered host's further. Searching 61 defects again, with three times the random moves, found a lower state in HSE06 for 5 of them, by 0.2 to 0.5 eV, and at 7 of 183 stable charges.", "definitions": "Each charge has the lowest sites, shape and spin that were found for it, so a level may join states on unlike sites. Levels are thermodynamic. Stable charges, structures and unlabelled values are HSE06's. A level at or just beyond an edge is of a localised state, and may lie inside the real gap, above all where HSE06's is too narrow. Another functional's values are for the same charges, from its own valence band, and may lie outside its own gap. They're left out where no such state was obtained in it, or its lowest isn't counted. A state isn't counted if a carrier has over 30% of its weight spread on the far half of the atoms, so shallow, hydrogen-like levels are missing, and such a donor or acceptor shows as charged across the gap. Nor is one in which the host breaks down at an extreme charge, by joining its anions with more holes than the parts bring or by further atoms leaving their sites, though most that have a milder charge's shape do count, as do most pairs with v_O at +2. Such states weren't searched in full. A state's energy is its cell's less the perfect cell's, with its electrons exchanged at the valence band's top and no reservoir for its atoms. Its nearest atoms are in Å from its middle. An atom's moment is the spin in its share of the cell, which can be a neighbour's dangling bond's. A small v is a vacancy.", "notes_with_values_in_HSE06_unless_they_name_another_method": ["Some of these results are doubtful; see the notes after them."], "band_gap_eV": {"HSE06": 7.78, "PBE0": 8.55, "r2SCAN": 6.6}, "stable_charges_in_HSE06": [2, 0, -1, -2], "charge_transition_levels": [{"transition": "(+2/0)", "above_valence_band_eV": {"HSE06": 1.96, "PBE0": 2.35, "r2SCAN": 0.99, "r2SCAN_in_the_large_cell": 1.0}, "below_conduction_band_in_HSE06_eV": 5.82}, {"transition": "(0/-1)", "above_valence_band_eV": {"HSE06": 5.11, "PBE0": 5.51, "r2SCAN": 4.23, "r2SCAN_in_the_large_cell": 4.25}, "below_conduction_band_in_HSE06_eV": 2.68}, {"transition": "(-1/-2)", "above_valence_band_eV": {"HSE06": 5.67, "PBE0": 6.07, "r2SCAN": 4.89, "r2SCAN_in_the_large_cell": 4.83}, "below_conduction_band_in_HSE06_eV": 2.11}], "levels_of_metastable_charges_between": [{"transition": "(+2/+1)", "above_valence_band_eV": {"HSE06": 2.23, "PBE0": 2.62, "r2SCAN": 1.33, "r2SCAN_in_the_large_cell": 1.32}, "below_conduction_band_in_HSE06_eV": 5.55}, {"transition": "(+1/0)", "above_valence_band_eV": {"HSE06": 1.69, "PBE0": 2.08, "r2SCAN": 0.66, "r2SCAN_in_the_large_cell": 0.67}, "below_conduction_band_in_HSE06_eV": 6.1}], "states": [{"method": "HSE06", "charge": 3, "stable_for_fermi_levels_eV": null, "net_spin_μB": 1, "structure": "One O lies between the sites, with 1 C at 1.17 Å, 3 Si at 2.63 to 3.12 Å and 7 O at 2.85 to 3.15 Å. One Si lies between the sites, with 3 O at 1.56 to 1.72 Å and 1 C at 2.00 Å. One C lies 0.41 Å from a 2-fold site of O, with 1 O at 1.17 Å and 2 Si at 2.00 to 2.06 Å. A 2-fold site of O is empty, 1.21 Å from the O, 3.13 Å from the Si and 2.22 Å from the C. A 4-fold site of Si is empty, 1.33 Å from the O, 1.52 Å from the Si and 1.38 Å from the C. The two empty sites are 1.62 Å apart. Its largest moments, in μB, are 0.40 on O, 0.23 on C and 0.12 on Si.", "energy_eV": {"HSE06": 318.106}, "of_which_Kumagai_Oba_correction_eV": 3.034}, {"method": "HSE06", "charge": 2, "stable_for_fermi_levels_eV": [0.0, 1.96], "net_spin_μB": 0, "structure": "One Si lies between the sites, with 3 O at 1.57 to 1.78 Å and 1 C at 1.93 Å. One C lies 0.51 Å from a 2-fold site of O, with 1 O at 1.26 Å and 2 Si at 1.93 to 1.95 Å. A 4-fold site of Si is empty, 1.42 Å from the Si and 1.21 Å from the C. Those two atoms are 1.93 Å apart.", "energy_eV": {"HSE06": 318.068}, "of_which_Kumagai_Oba_correction_eV": 1.452, "nearest_atoms": ["Si 0.96 -0.14 -0.41", "C -0.80 0.53 -0.01", "O -1.17 -0.09 1.02", "O 1.72 -0.16 0.95", "O 0.33 -1.48 -1.00", "O 2.14 0.34 -1.66", "Si -1.79 1.58 -1.34"], "next_state_found": {"method": "HSE06", "higher_by_eV": {"HSE06": 0.23}, "net_spin_μB": 0, "structure": "One Si lies between the sites, with 3 O at 1.57 to 1.80 Å and 1 C at 1.96 Å. One C lies 0.90 Å from a 2-fold site of O, with 1 O at 1.26 Å and 2 Si at 1.95 to 1.96 Å. A 4-fold site of Si is empty, 1.34 Å from the Si and 1.07 Å from the C. Those two atoms are 1.96 Å apart."}}, {"method": "HSE06", "charge": 1, "stable_for_fermi_levels_eV": null, "net_spin_μB": 1, "structure": "One Si lies between the sites, with 3 O at 1.58 to 1.86 Å and 1 C at 1.84 Å. One C lies 0.40 Å from a 2-fold site of O, with 1 O at 1.38 Å and 2 Si at 1.84 to 1.86 Å. A 4-fold site of Si is empty, 1.33 Å from the Si and 1.29 Å from the C. Those two atoms are 1.84 Å apart. Its largest moments, in μB, are 0.71 on C and 0.14 on O.", "energy_eV": {"HSE06": 320.3}, "of_which_Kumagai_Oba_correction_eV": 0.384}, {"method": "HSE06", "charge": 0, "stable_for_fermi_levels_eV": [1.96, 5.11], "net_spin_μB": 2, "structure": "One C lies on a 2-fold site of O, with 2 Si at 1.79 Å. Its largest moments, in μB, are 1.69 on C.", "energy_eV": {"HSE06": 321.986}, "of_which_Kumagai_Oba_correction_eV": 0, "nearest_atoms": ["C 0.00 0.00 0.00", "Si -1.62 0.26 0.72", "Si 1.13 0.56 -1.27"], "next_state_found": {"method": "HSE06", "higher_by_eV": {"HSE06": 1.17}, "net_spin_μB": 0, "structure": "One C lies on a 2-fold site of O, with 2 Si at 1.82 Å."}}, {"method": "HSE06", "charge": -1, "stable_for_fermi_levels_eV": [5.11, 5.67], "net_spin_μB": 1, "structure": "One C lies 0.34 Å from a 2-fold site of O, with 2 Si at 1.75 Å. Its largest moments, in μB, are 0.79 on C.", "energy_eV": {"HSE06": 327.094}, "of_which_Kumagai_Oba_correction_eV": 0.354, "nearest_atoms": ["C 0.00 0.00 0.00", "Si -1.64 0.39 0.46", "Si 0.89 0.69 -1.34"], "next_state_found": {"method": "HSE06", "higher_by_eV": {"HSE06": 0.56}, "net_spin_μB": 1, "structure": "One Si lies between the sites, with 3 O at 1.60 to 1.62 Å and 1 C at 1.90 Å. One C lies 0.47 Å from a 2-fold site of O, with 3 Si at 1.82 to 1.90 Å. A 4-fold site of Si is empty, 1.26 Å from the Si and 3.15 Å from the C. Those two atoms are 1.90 Å apart. Its largest moments, in μB, are 0.81 on C."}}, {"method": "HSE06", "charge": -2, "stable_for_fermi_levels_eV": [5.67, 7.78], "net_spin_μB": 0, "structure": "One Si lies between the sites, with 3 O at 1.63 to 1.65 Å and 1 C at 1.78 Å. One C lies 0.45 Å from a 2-fold site of O, with 3 Si at 1.75 to 1.78 Å. A 4-fold site of Si is empty, 1.39 Å from the Si and 3.16 Å from the C. Those two atoms are 1.78 Å apart.", "energy_eV": {"HSE06": 332.767}, "of_which_Kumagai_Oba_correction_eV": 1.383, "nearest_atoms": ["Si 0.04 -0.10 0.10", "C -0.89 0.82 -1.12", "O -0.31 0.40 1.61", "O -0.24 -1.72 0.17", "O 1.64 0.05 -0.27", "Si -0.08 1.49 -2.51", "Si -2.55 1.24 -0.73", "O 1.93 -1.12 2.49"], "next_state_found": {"method": "HSE06", "higher_by_eV": {"HSE06": 0.04}, "net_spin_μB": 0, "structure": "One Si lies between the sites, with 3 O at 1.63 to 1.65 Å and 1 C at 1.79 Å. One C lies 0.42 Å from a 2-fold site of O, with 3 Si at 1.75 to 1.79 Å. A 4-fold site of Si is empty, 1.41 Å from the Si and 3.20 Å from the C. Those two atoms are 1.79 Å apart."}}], "search": {"charges_tried": [-4, -3, -2, -1, 0, 1, 2, 3, 4], "r2SCAN_relaxations_in_the_small_cell": 548, "r2SCAN_relaxations_in_the_main_cell": 43, "HSE06_relaxations": 20}, "host_crystal": {"lattice": "relaxed in r²SCAN", "primitive_cell_Å": ["4.9208 0.0000 0.0000", "-2.4604 4.2615 0.0000", "0.0000 0.0000 5.4165"], "atoms_Å": ["Si 2.3079 0.0000 3.6110", "Si -1.1539 1.9987 1.8055", "Si 1.3064 2.2628 0.0000", "O -1.0889 3.1153 2.9720", "O 0.3069 1.7608 1.1665", "O 0.7820 3.6469 4.7775", "O 3.2424 0.6146 2.4444", "O 1.3715 1.1462 4.2499", "O 2.7673 2.5007 0.6389"], "static_permittivity_in_r2SCAN_xx_yy_zz": [4.4, 4.4, 4.6], "supercells": {"small": {"atoms": 72, "nearest_image_Å": 10.1}, "main": {"atoms": 144, "nearest_image_Å": 13, "matrix": [[-2, 1, 0], [-2, -3, 0], [2, 1, 2]], "k_point": [0.23, -0.23, -0.25]}, "large": {"atoms": 288, "nearest_image_Å": 16.9}}}, "notes_on_the_results": {"notes_with_values_in_HSE06_unless_they_name_another_method": ["C_O(+3) has a state in which atoms of the host have joined or left their sites, which isn't counted, whether the host or a guest holds the further holes. It would lie under the less positive charges for a Fermi level below 0.35 eV.", "C_O(+4) has a state in which atoms of the host have joined or left their sites, which isn't counted, whether the host or a guest holds the further holes. It would lie under the less positive charges for a Fermi level below 1.23 eV."]}, "run_times": ["search of many r²SCAN relaxations, four at a time, in the small cell, 9 runs (72 atoms): 429 to 1,363 s each on 16 vCPUs (AMD EPYC).", "r²SCAN relaxation, in the main cell, 44 runs: 29 to 336 s each on 8 vCPUs (AMD EPYC).", "HSE06 band edges, in the primitive cell (9 atoms): 14 s on 32 vCPUs (AMD EPYC).", "r²SCAN band edges, in the primitive cell, 2 runs (9 atoms): 5 to 16 s each on 32 vCPUs (AMD EPYC).", "HSE06 relaxation, in the main cell, 21 runs: 5 to 12 s each on one H100.", "r²SCAN relaxation, in the large cell: 27 s on 32 vCPUs (AMD EPYC).", "r²SCAN relaxation, in the large cell, 6 runs: 5 to 10 s each on one H100.", "PBE0 relaxation, in the main cell, 7 runs: 5 to 7 s each on one H100.", "PBE0 band edges, in the primitive cell (9 atoms): 12 s on 32 vCPUs (AMD EPYC)."]}